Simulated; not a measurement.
{"formula": "Gd2Co3Ga9", "space_group": "Cmcm", "property": "Bader charges", "method": {"name": "r²SCAN, with Bader's analysis of the density", "program": "our DFT code", "known_error": "In our tests on over 100 crystals, our DFT code's and VASP's mean charges of an element differed by 0.01 e in the median, and by about 0.3 e at most, in perchlorates, where our DFT code's match a calculation with all the electrons."}, "notes": ["Sites are numbered by element in the order of the structure's list, and are given only where an element's atoms differ by 0.05 e or more.", "A Bader charge is not an oxidation state: in a salt it's usually smaller, and in an alloy it also counts how the atoms share the space.", "Our own script averages the atoms' charges, and gives any maximum of the density on a bond between two like atoms of a non-metal or metalloid to those atoms.", "Electrons between the atoms, as in an electride, count as an atom's unless the density has a maximum there.", "The remaining notes are on the crystal's structure and ground state.", "r²SCAN puts the magnetic metals Cr, Fe and Co too low in energy beside many of their compounds, so one that has been made can seem unstable, most of all where that element is among its competing phases.", "r²SCAN can choose the wrong magnetic order in a metal."], "caution": "The crystal's structure or ground state is in some doubt; see the notes after the results.", "structure": {"cell": {"a": 12.628, "b": 7.325, "c": 9.415}, "sites": [["Gd", "8g", 0.1647, 0.1672, 0.25], ["Co", "4a", 0, 0, 0], ["Co", "8e", 0.3293, 0, 0], ["Ga", "4c", 0, 0.8764, 0.25], ["Ga", "8f", 0, 0.336, 0.057], ["Ga", "8g", 0.1057, 0.5589, 0.25], ["Ga", "16h", 0.1657, 0.1684, 0.5695]], "relaxed_in": "r²SCAN", "starting_structure": "a calculated one from the Materials Project"}, "values": {"mean_charges_e": {"Gd": 1.42, "Co": -0.54, "Ga": -0.14}, "charges_of_unlike_sites_e": {"Ga1": -0.19, "Ga2": -0.05, "Ga3": -0.16, "Ga4": -0.15}, "mean_basin_volumes_Å3": {"Gd": 16.8, "Co": 14.3, "Ga": 15.7}}, "ground_state": {"method": "r²SCAN", "program": "our DFT code", "energy_above_hull_meV_per_atom": 1, "magnetic_order": "antiferromagnetic", "kind_of_order_is_decided_in_this_method": false}, "notes_on_the_results": {"notes": ["The remaining notes are on the crystal's structure and ground state.", "The magnetic order is undecided, since the lowest states are too close to rank with confidence."]}, "run_times": {"this_property": ["Our DFT code, r²SCAN single point with Bader charges (56 atoms, 120 k-points, spin-polarised): 12 min on 16 vCPUs (AMD EPYC)."]}}